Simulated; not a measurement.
{"formula": "YSc3In4", "space_group": "Pmma", "property": "Bader charges", "method": {"name": "r²SCAN, with Bader's analysis of the density", "program": "our DFT code", "known_error": "In our tests on over 100 crystals, our DFT code's and VASP's mean charges of an element differed by 0.01 e in the median, and by about 0.3 e at most, in perchlorates, where our DFT code's match a calculation with all the electrons."}, "notes": ["A Bader charge is not an oxidation state: in a salt it's usually smaller, and in an alloy it also counts how the atoms share the space.", "Our own script averages the atoms' charges, and gives any maximum of the density on a bond between two like atoms of a non-metal or metalloid to those atoms.", "Electrons between the atoms, as in an electride, count as an atom's unless the density has a maximum there."], "caution": "The crystal's structure or ground state is in some doubt; see the notes after the results.", "structure": {"cell": {"a": 10.449, "b": 6.59, "c": 5.421}, "sites": [["Y", "2a", 0, 0, 0], ["Sc", "2b", 0, 0.5, 0], ["Sc", "2e", 0.25, 0, 0.3977], ["Sc", "2f", 0.25, 0.5, 0.377], ["In", "4h", 0, 0.2599, 0.5], ["In", "4k", 0.25, 0.2605, 0.8776]], "relaxed_in": "r²SCAN", "starting_structure": "a calculated one from the Alexandria database"}, "values": {"mean_charges_e": {"Y": 1.32, "Sc": 1.28, "In": -1.29}, "mean_basin_volumes_Å3": {"Y": 17.9, "Sc": 14.1, "In": 31.6}}, "ground_state": {"method": "r²SCAN", "program": "our DFT code", "energy_above_hull_meV_per_atom": 33, "magnetic_order": "antiferromagnetic", "kind_of_order_is_decided_in_this_method": false}, "notes_on_the_results": {"notes": ["The remaining notes are on the crystal's structure and ground state.", "The magnetic order is undecided, since the lowest states are too close to rank with confidence. DFT often gives a metal weak moments that the real one lacks, so this one's may not be real."]}, "run_times": {"this_property": ["Our DFT code, r²SCAN single point with Bader charges (32 atoms, 128 k-points, spin-polarised): 2.9 min on 16 vCPUs (AMD EPYC)."]}}